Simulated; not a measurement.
{"material": "amorphous Al₇₆B₁₈Si₆ oxide", "nominal_atomic_percent": {"Al": 30.04, "B": 7.11, "O": 60.47, "Si": 2.37}, "how_its_cells_were_made": "The learned potential PET-MAD-S 1.6 cooled 6 melts of about 99 atoms (starting temperature 3200 to 3700 K) at 87 to 100 K/ps, with its pressure corrected to DFT's, to 45% of their starting temperature, and then to 300 K in a few ps. VASP, in r²SCAN+rVV10 without spin, then relaxed each glass's atoms and volume at 0 K. Springs kept the hot anions from pairing. So fast a quench leaves more disorder than a real glass has, and the composition may really crystallise or unmix.", "cell": "Number 4 of 6. One cell's values scatter about the glass's.", "atoms_in_the_cell": {"Al": 29, "B": 7, "O": 58, "Si": 2}, "structure": {"method": "A learned potential's quench, last relaxed in r²SCAN+rVV10 by our DFT code.", "cubic_cell_side_angstrom": 10.079, "positions_angstrom": {"Al": [[5.7, 4.31, 3.01], [6.31, 0.93, 7.19], [3.94, 9.85, 3.62], [2.13, 5.73, 7.51], [7.36, 6.39, 4.84], [0.26, 3.3, 3.52], [8.71, 1.11, 9.76], [9.09, 6.7, 0.05], [0.22, 0.67, 7.34], [2.96, 2.39, 3.11], [3.19, 7.54, 9.54], [1.72, 8.37, 3.86], [0.4, 0.94, 2.24], [7.75, 5.77, 7.87], [5.08, 4.89, 6.01], [5.22, 8.73, 8.74], [2.28, 3.61, 6.07], [4.59, 6.71, 3.3], [0.93, 6.0, 2.52], [2.51, 4.68, 0.31], [6.11, 9.92, 1.26], [6.34, 6.71, 0.69], [0.03, 7.02, 5.82], [9.84, 3.86, 8.47], [0.56, 8.8, 0.76], [8.25, 8.59, 8.27], [2.48, 8.75, 6.74], [3.16, 0.28, 0.5], [6.86, 8.68, 3.37]], "B": [[8.95, 4.31, 5.83], [1.51, 2.35, 9.29], [9.0, 8.79, 4.45], [4.74, 3.42, 0.94], [8.33, 5.25, 2.44], [3.83, 1.43, 5.88], [6.34, 2.64, 5.09]], "O": [[6.65, 4.75, 8.88], [5.94, 7.47, 4.25], [1.45, 9.68, 7.66], [9.52, 8.33, 9.53], [1.87, 3.52, 4.37], [9.26, 1.75, 3.25], [0.05, 0.52, 0.59], [3.78, 1.46, 4.46], [3.98, 3.85, 10.03], [4.91, 7.35, 9.87], [9.38, 5.52, 8.9], [8.5, 2.92, 9.58], [9.65, 4.77, 2.64], [6.33, 2.05, 8.48], [9.92, 1.11, 5.74], [2.92, 2.12, 6.59], [9.09, 5.59, 5.33], [0.08, 8.69, 5.1], [3.72, 8.25, 7.93], [3.21, 0.69, 2.22], [2.77, 9.21, 5.05], [0.83, 9.34, 2.61], [1.12, 6.73, 4.08], [2.34, 5.3, 1.88], [7.45, 0.66, 0.7], [4.76, 0.6, 6.44], [9.13, 3.3, 4.93], [8.35, 7.67, 3.94], [8.18, 9.88, 4.26], [0.27, 7.07, 1.32], [7.39, 7.15, 9.22], [8.67, 7.4, 6.97], [8.53, 4.09, 7.1], [6.11, 3.22, 0.82], [3.46, 8.06, 3.05], [1.05, 4.39, 7.11], [5.55, 3.22, 6.0], [2.41, 6.03, 9.21], [3.45, 4.94, 6.65], [1.33, 2.41, 2.33], [1.58, 7.14, 6.69], [0.53, 2.12, 8.32], [2.48, 1.56, 9.69], [7.23, 1.63, 5.66], [7.99, 5.83, 1.26], [6.75, 8.25, 1.62], [4.3, 3.29, 2.27], [7.39, 5.17, 3.43], [5.64, 9.96, 3.02], [8.75, 0.29, 8.14], [1.23, 3.64, 9.75], [2.3, 8.79, 0.3], [4.83, 9.93, 0.01], [4.73, 5.19, 4.28], [6.55, 5.84, 6.36], [6.45, 2.87, 3.8], [6.56, 9.3, 7.81], [5.36, 5.81, 1.93]], "Si": [[6.86, 3.25, 9.39], [8.7, 1.47, 4.8]]}}, "density": {"method": "The volume that VASP's r²SCAN+rVV10 gave after the learned potential's quench.", "known_error": "It was 4% from the measured density (root mean square) in 45 oxide glasses and dense films.", "g_per_cm3": 2.99}, "thermal_conductivity": {"method": "Calculated by the harmonic theory of Allen and Feldman, in r²SCAN+rVV10 without spin, by our plane-wave PAW DFT code. That relaxed the cell's atoms again at its volume, to 0.003 eV/Å, and found its force constants by perturbation theory, at 500 eV and Γ. They were interpolated to 4×4×4 wavevectors, with the long-ranged forces of the Born charges. A mode's diffusivity sums its couplings to the others by the heat flux, and we gave that sum's delta function a Gaussian's standard deviation of 1.7 meV, which is four spacings of the lower half of the modes. The modes have Bose–Einstein statistics, and the structure is frozen at every temperature. Anharmonicity, the long free paths of sound waves, any electrons' heat and a film's interfaces are left out.", "known_error": "It usually reads low, and it failed its check on films. For about 55 bulk oxide glasses at room temperature, it gave a median 0.8 of the measured value, and 0.65 to 1.1 for eight in ten. About a quarter of those were measured as diffusivities, which we multiplied by our own heat capacities. For 19 oxide and nitride films the median was 0.8 too, but that range was 0.5 to 1.6, and it predicted the changes between one laboratory's films no better than assuming none. In–Zn and In–Ga–Zn oxides read 0.45 to 0.75, and no oxide of Hf or Zr could be checked. Other temperatures are nearly unchecked, and the cold values can be much lower still, as Si₃N₄'s was at 100 K.", "cautions": ["Some of these results are doubtful; see the notes after them."], "at_300_k_w_per_m_k": 1.26, "along_x_y_and_z_at_300_k_w_per_m_k": [1.27, 1.35, 1.16], "by_temperature_w_per_m_k": {"100 K": 0.505, "150 K": 0.781, "200 K": 0.99, "250 K": 1.15, "300 K": 1.26, "400 K": 1.41, "500 K": 1.5, "600 K": 1.55}, "notes_on_the_results": {"cautions": ["In this cell, halving or doubling the Gaussian changes the value at 100 K by 11%."]}}, "dielectric_response": {"method": "Perturbation theory in r²SCAN+rVV10 by our DFT code, on a shifted 2×2×2 mesh, with the ions' part from the harmonic modes at Γ. One soft mode can dominate that part in a cell.", "known_error": "These weren't themselves checked against measurements. In 356 oxide cells both constants were a median 2% above those of a method in VASP, whose static constant erred by about 25% against measured oxides. That one was 1.6 to 1.8 times too high for five of nine films with much La or Zr, and only 0.4 to 0.6 of the four highest measured constants, those of Nb₂O₅, SrTa₂O₆, LaLuO₃ and a bismuth borate.", "electronic_dielectric_constant": 2.73, "static_dielectric_constant": 7.09, "mean_born_charges_e": {"Al": 2.77, "B": 2.17, "O": -1.77, "Si": 3.46}}, "run_times": ["r²SCAN+rVV10 relaxation, perturbation theory with a field and Allen–Feldman sums in our DFT code (96 atoms): 307 s on 16 vCPUs (AMD EPYC)."]}